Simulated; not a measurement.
{"formula": "SnGeTe2", "space_group": "R3m", "property": "point defect", "of": {"defect": "interstitial H"}, "method": {"name": "HSE06 supercell at one k-point, with the atoms held where r²SCAN+rVV10 left them after a search in PBEsol, and corrected for its size", "program": "VASP 6.6.1, with our DFT code for the band gap and the permittivities, and pydefect 0.10.1 for the correction", "known_error": "Hydrogen's levels were 0.09 eV from measured ones on average in eight semiconductors."}, "notes": ["Charges from +1 to −1 were calculated, in a supercell of 48 atoms whose images lie 12.0 Å apart. There, at one mean-value k-point, away from Γ, VASP relaxed twelve defect structures with PBEsol, and then, with r²SCAN+rVV10, the best at each charge that the defect held. A relaxation stops, often at its first step in the second functional, once it is predicted to gain under 4 meV more in the first or 8 meV in the second, and that gain is counted. One that runs out of steps may have up to 50 meV left. The size correction (after Kumagai and Oba) uses a static permittivity of 23 to 30 by axis.", "Only its likeliest places were calculated, so a lower one may have been missed. Only the nearest neighbours are listed, so longer bonds may be left out.", "A shallow level's depth isn't the hybrid's own, since the model takes its mass and permittivity from the study in r²SCAN.", "The remaining notes are on the crystal's structure and ground state.", "With spin–orbit coupling a gap in r²SCAN+rVV10 is usually too narrow, so it needn't be nearer the real one than the gap without."], "caution": "Some of these results are doubtful; see the notes after them.", "structure": {"cell": {"a": 4.184, "c": 24.708}, "sites": [["Sn", "3a", 0, 0, 0], ["Ge", "3a", 0, 0, 0.1752], ["Te", "3a", 0, 0, 0.5974], ["Te", "3a", 0, 0, 0.7841]], "relaxed_in": "r²SCAN+rVV10", "starting_structure": "a calculated one from the Alexandria database"}, "values": {"host_band_gap_eV": 0.28, "stable_charges": [0, -1], "transition_levels": [{"charges": "0/-1", "above_valence_band_eV": 0.0, "below_conduction_band_eV": 0.28, "kind": "shallow acceptor"}]}, "ground_state": {"method": "r²SCAN+rVV10", "program": "our DFT code", "energy_above_hull_meV_per_atom": 63, "magnetic_order": "none"}, "notes_on_the_results": {"notes": ["VASP then ran HSE06 on two of the defect's structures and on the perfect cell, with the atoms held. Those are the states that were stable in r²SCAN or might become so, and the hybrid hasn't tested any other charge. The valence-band top is the perfect cell's highest level, moved by r²SCAN's step from its k-point to the true top, and the gap of 0.3 eV is HSE06's by our DFT code. Spin–orbit coupling is left out, and may narrow that gap by up to a few tenths of an eV.", "As the Fermi level rises through the gap, the defect's charge goes from 0 to −1. (0/−1) is shallow: no deeper state of its hole was found, and a hydrogen-like model with a calculated band mass of 0.4 free-electron masses binds it by under 0.01 eV. No positive state was found to be stable in the gap.", "Counting from the valence-band top, the study from r²SCAN+rVV10's energies, in the same gap, has (0/−1) shallow, under 0.01 eV from the valence-band top by a hydrogen-like model.", "At a charge of −1, it has 3 Sn at 2.10 to 2.36 Å.", "In HSE06 some of the charge is in a band at a charge of 0, so that state is left out.", "These further numbers aren't settled. A state at a charge of 0 isn't counted, since some of the charge is in a band. If it is counted, then by HSE06's own states, at 0 and −1, (0/−1) lies 0.12 eV inside the valence band. The energy of so spread a hole depends on the cell. At its one k-point, the perfect crystal's highest filled level lies 0.26 eV below the valence-band top, and the hole gains up to 0.09 eV by exchange with itself.", "The remaining notes are on the crystal's structure and ground state.", "Another structure of this formula, one from Alexandria in space group R-3m, lies 27 meV per atom below the crystal.", "In r²SCAN+rVV10, a gap as narrow as this crystal's is often half the real one, or less."]}, "run_times": {"this_property": ["Our DFT code, r²SCAN single point, 2 runs (4 atoms): 3 s (100 k-points) and 6 s (392 k-points) on 4 vCPUs (AMD EPYC).", "Our DFT code, r²SCAN single point with band energies, 6 runs (4 atoms): from 4 s (242 k-points, bands at 9 k-points) to 9 s (242 k-points, bands at 151 k-points) on 4 vCPUs (AMD EPYC), summing to 40 s.", "Our DFT code, HSE06 single point with band energies (4 atoms, 196 k-points, bands at 7 k-points): 1.7 min on 16 vCPUs (AMD EPYC).", "Our DFT code, r²SCAN DFPT Γ-point phonons, permittivity and Born charges with their ground state (4 atoms, 242 k-points, 1,024-point k-mesh for the density and further k-points of its own for the field's response): 35 s on 16 vCPUs (AMD EPYC).", "pydefect, finite-size charge corrections, 13 runs: 2 to 3 s each on 4 vCPUs, summing to 31 s.", "Its runs, timed or not, include those on the perfect crystal, and the semilocal search for the defect's structures."]}}